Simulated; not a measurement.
{"material": "amorphous Ti₅₉Si₂₉Hf₁₂ oxide", "family": "amorphous high-κ oxides", "design": {"base": "Ti", "second": "Hf", "second_percent": 12, "third": "Si", "third_percent": 29, "fourth": null, "fourth_percent": 0, "nitrogen": 0}, "nominal_atomic_percent": {"Hf": 4.0, "O": 66.67, "Si": 9.67, "Ti": 19.67}, "method": "One cell of this glass, which learned potentials quenched from the melt and DFT then relaxed. One cell's values scatter about the glass's. Springs kept the hot anions from pairing. So fast a quench leaves more disorder than a real glass has, and the composition may really crystallise or unmix. VASP then calculated the cells in r²SCAN+rVV10 at one k-point, without spin. A cell counts as relaxed if no force is over 0.15 eV/Å. A learned potential proposes how the ions follow a strain or a field, and directions in which it slides are pinned. That can leave one cell's modulus a fifth too high. The moduli are Voigt's averages, an upper bound. Neighbours are counted within 1.32 times the cation's usual distance to its three nearest anions, and their means are over the cations. The mean bond length averages each kind of bond's median. The formation energy is from the elements' crystals and molecules, whose runs had their own cutoff and k-meshes, with no correction. The electrons' responses are plain r²SCAN's. The spectrum is of independent electrons on a finer mesh, with the empty bands raised by HSE06's shift. Tauc's line is fitted where α is 30,000 to 200,000 per cm, and no gap is given where it ends well below the cells' lowest transitions. The index is at 633 nm, from ε∞ in a finite field, with that spectrum's dispersion.", "check_against_measurements": {"summary": "Against measurements on dense films and bulk glasses of oxides and oxynitrides, this method's mean error, and its root-mean-square error in a change, were: density 1% low and 5% (45 cases); Young's modulus 18% low and 21% (29 cases); index 1% high and 3% (34 cases); dielectric constant κ 3% low and 37% (76 cases); Tauc gap 13% low and 23% (31 cases, and 1 with no value). Over amorphous materials of all sorts, they were 1% high and 2% for 50 bond lengths, and 1% high and 13% for 53 coordination numbers. No formation energy or thermal conductivity was compared.", "properties": {"density": {"bar": "met", "least_change_taken_as_resolved": "12%"}, "Young's modulus": {"bar": "missed, with an error in a change of 21% (23% among films), against a bar of 11% and 64% for predicting no change", "least_change_taken_as_resolved": "26%"}, "refractive index": {"bar": "missed, with an error in a change of 4.1% among films, against a bar of 3.5% and 19% for predicting no change", "least_change_taken_as_resolved": "7%"}, "dielectric constant κ": {"bar": "missed, with an error in a change of 37% (45% among films), against a bar of 15% and 90% for predicting no change", "least_change_taken_as_resolved": "57%"}, "Tauc gap": {"bar": "missed, with an error in a change of 23%, against a bar of 9% and 39% for predicting no change", "least_change_taken_as_resolved": "26%"}, "mean bond length": {"bar": "missed, with an error in a change of 2.7% among films, against a bar of 2% and 22% for predicting no change", "least_change_taken_as_resolved": "4%"}, "mean coordination number": {"bar": "missed, with an error in a change of 13% (15% among films), against a bar of 10% and 69% for predicting no change", "least_change_taken_as_resolved": "17%"}}}, "atoms_in_the_cell": {"Hf": 4, "O": 66, "Si": 9, "Ti": 20}, "density_g_per_cm3": 4.005, "youngs_modulus_gpa": 85.264, "mean_coordination": 5.061, "mean_bond_length_angstrom": 1.879, "formation_energy_ev_per_atom": -3.218, "static_dielectric_constant": 16.097, "refractive_index": 2.049, "tauc_gap_ev": 4.341, "bulk_modulus_gpa": 65.79, "shear_modulus_gpa": 33.203, "electronic_dielectric_constant": 4.013, "hse06_gap_between_levels_at_gamma_ev": 4.31, "failures": [], "structure_from_the_learned_potential": {"cubic_cell_side_angstrom": 10.742, "positions_angstrom": {"Hf": [[7.896, 7.622, 5.717], [1.07, 7.858, 5.136], [5.618, 3.652, 9.949], [3.461, 0.508, 5.224]], "O": [[3.005, 3.973, 3.833], [1.52, 8.333, 8.976], [2.389, 6.23, 5.624], [4.631, 4.927, 6.03], [5.29, 2.129, 0.601], [3.885, 10.69, 10.708], [1.786, 1.482, 4.347], [2.346, 3.686, 7.389], [0.845, 0.183, 8.538], [6.569, 8.35, 4.174], [6.804, 3.902, 5.057], [7.668, 2.473, 2.035], [3.825, 6.405, 7.929], [7.11, 5.389, 1.713], [9.856, 2.92, 0.654], [5.197, 5.385, 0.014], [9.868, 1.487, 3.797], [3.898, 8.88, 2.055], [8.069, 4.817, 7.966], [4.532, 8.032, 10.241], [9.077, 7.485, 2.094], [4.459, 7.684, 5.712], [7.292, 6.519, 9.899], [2.637, 7.884, 3.724], [4.107, 1.296, 3.037], [3.996, 2.312, 9.293], [8.219, 1.014, 10.645], [7.507, 3.472, 10.307], [8.7, 0.011, 8.317], [10.363, 2.758, 7.863], [6.616, 6.362, 6.551], [7.983, 5.959, 4.199], [0.417, 8.558, 6.922], [5.344, 0.268, 6.536], [6.647, 0.912, 4.095], [5.686, 3.461, 2.947], [8.822, 7.356, 7.675], [1.844, 0.027, 1.981], [8.336, 9.758, 5.272], [0.817, 3.025, 2.677], [0.336, 5.2, 1.048], [6.349, 10.241, 9.398], [9.852, 6.288, 9.576], [6.288, 10.443, 1.63], [3.67, 9.188, 8.095], [5.558, 3.571, 7.935], [4.661, 9.87, 4.39], [2.668, 2.277, 0.743], [10.454, 0.456, 5.998], [2.281, 9.644, 5.761], [2.922, 0.991, 7.159], [4.558, 6.084, 3.662], [0.501, 9.306, 3.729], [6.339, 7.815, 1.237], [2.093, 6.142, 9.999], [9.391, 4.429, 2.833], [0.26, 3.53, 5.273], [2.738, 5.738, 1.747], [9.785, 7.455, 4.952], [8.816, 10.094, 2.679], [4.315, 2.412, 5.568], [6.597, 8.903, 6.83], [8.454, 9.233, 10.631], [0.407, 5.798, 7.292], [1.243, 7.802, 1.152], [0.747, 6.193, 3.658]], "Si": [[3.852, 6.323, 6.329], [7.951, 10.475, 9.709], [8.419, 6.175, 8.795], [10.496, 3.893, 1.747], [8.31, 2.467, 0.526], [3.879, 1.54, 10.714], [1.563, 6.226, 0.763], [0.405, 2.359, 4.199], [6.436, 6.32, 0.533]], "Ti": [[6.061, 1.409, 2.472], [2.651, 5.74, 3.534], [0.599, 3.988, 7.012], [3.194, 7.463, 9.227], [4.724, 7.933, 3.922], [10.185, 0.903, 7.662], [8.012, 8.909, 1.628], [6.636, 4.629, 6.739], [6.414, 10.137, 5.115], [5.435, 9.744, 7.852], [1.866, 9.746, 7.622], [0.057, 7.222, 8.309], [4.715, 3.855, 4.459], [9.739, 10.434, 4.25], [3.749, 2.604, 7.399], [9.616, 6.367, 3.383], [7.4, 4.358, 3.169], [1.91, 8.976, 2.353], [2.431, 1.648, 2.433], [4.964, 9.356, 0.719]]}}, "structure_relaxed_by_dft": {"cubic_cell_side_angstrom": 10.73, "positions_angstrom": {"Hf": [[7.919, 7.607, 5.753], [1.103, 7.838, 5.141], [5.593, 3.64, 9.933], [3.447, 0.493, 5.2]], "O": [[2.998, 3.97, 3.715], [1.577, 8.488, 9.061], [2.368, 6.184, 5.576], [4.617, 4.902, 6.009], [5.285, 2.111, 0.602], [3.878, 10.661, 10.676], [1.783, 1.504, 4.356], [2.359, 3.651, 7.392], [0.837, 0.209, 8.566], [6.584, 8.34, 4.165], [6.812, 3.897, 5.043], [7.664, 2.465, 2.029], [3.755, 6.39, 7.909], [7.11, 5.386, 1.719], [9.835, 2.916, 0.633], [5.181, 5.369, 0.027], [9.84, 1.502, 3.908], [3.867, 8.908, 2.033], [8.078, 4.832, 7.956], [4.526, 7.996, 10.237], [9.045, 7.481, 2.118], [4.455, 7.637, 5.684], [7.258, 6.528, 9.88], [2.65, 7.868, 3.7], [4.106, 1.288, 3.042], [4.005, 2.277, 9.266], [8.182, 1.015, 10.613], [7.479, 3.486, 10.293], [8.686, 10.681, 8.313], [10.333, 2.721, 7.829], [6.595, 6.352, 6.546], [7.996, 5.949, 4.232], [0.542, 8.415, 6.99], [5.374, 0.307, 6.524], [6.652, 0.921, 4.093], [5.692, 3.443, 2.946], [8.838, 7.359, 7.668], [1.842, 0.058, 2.01], [8.337, 9.737, 5.291], [0.786, 3.008, 2.662], [0.32, 5.194, 1.035], [6.332, 10.189, 9.41], [9.812, 6.314, 9.634], [6.281, 10.419, 1.638], [3.687, 9.151, 8.034], [5.55, 3.561, 7.916], [4.675, 9.845, 4.397], [2.676, 2.284, 0.743], [10.523, 0.3, 6.046], [2.279, 9.62, 5.725], [2.937, 0.949, 7.146], [4.555, 6.063, 3.615], [0.504, 9.286, 3.724], [6.313, 7.8, 1.256], [1.839, 6.257, 9.854], [9.376, 4.423, 2.834], [0.282, 3.585, 5.258], [2.725, 5.812, 1.614], [9.807, 7.447, 4.965], [8.805, 10.1, 2.707], [4.275, 2.412, 5.53], [6.564, 8.888, 6.809], [8.443, 9.213, 10.662], [0.422, 5.731, 7.389], [1.164, 7.842, 1.141], [0.763, 6.194, 3.599]], "Si": [[3.82, 6.284, 6.308], [7.937, 10.435, 9.714], [8.412, 6.208, 8.786], [10.465, 3.889, 1.734], [8.287, 2.466, 0.509], [3.875, 1.522, 10.693], [1.476, 6.281, 0.7], [0.407, 2.393, 4.203], [6.424, 6.309, 0.538]], "Ti": [[6.056, 1.419, 2.475], [2.649, 5.755, 3.417], [0.604, 3.958, 7.026], [3.204, 7.534, 9.181], [4.741, 7.921, 3.916], [10.167, 0.863, 7.67], [7.984, 8.913, 1.67], [6.65, 4.618, 6.733], [6.431, 10.133, 5.108], [5.431, 9.765, 7.827], [1.857, 9.778, 7.601], [0.215, 7.149, 8.467], [4.679, 3.862, 4.419], [9.748, 10.414, 4.274], [3.767, 2.585, 7.37], [9.616, 6.375, 3.399], [7.403, 4.355, 3.176], [1.897, 8.985, 2.348], [2.44, 1.682, 2.436], [4.971, 9.346, 0.721]]}}, "run_times": ["melt and quench on the learned potential PET-MAD-S 1.6 (with VASP's single points, to correct its pressure), 6 runs (99 to 102 atoms): 7,094 to 8,251 s each on 4 vCPUs (AMD EPYC).", "r²SCAN+rVV10 relaxation in VASP, 6 runs (99 to 102 atoms): 522 to 8,890 s each on 16 vCPUs (AMD EPYC, Intel Xeon).", "r²SCAN response to a field in VASP, 4 runs (99 to 102 atoms): 1,360 to 2,743 s each on 16 vCPUs (AMD EPYC, Intel Xeon).", "r²SCAN response to a field in VASP (again, by damped steps, as the Born charges had missed their sum rule) (102 atoms): 3,021 s on 16 vCPUs (AMD EPYC).", "r²SCAN+rVV10 force constants in VASP, 4 runs (99 to 102 atoms): 873 to 1,885 s each on 16 vCPUs (AMD EPYC, Intel Xeon).", "r²SCAN+rVV10 elastic constants in VASP, 6 runs (99 to 102 atoms): 1,281 to 2,175 s each on 16 vCPUs (AMD EPYC, Intel Xeon).", "HSE06 levels in VASP, 4 runs (99 to 102 atoms): 233 to 257 s each on 16 vCPUs (AMD EPYC, Intel Xeon).", "r²SCAN optical spectrum in VASP, 4 runs (99 to 102 atoms): 793 to 931 s each on 16 vCPUs (AMD EPYC)."]}